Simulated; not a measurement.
{"formula": "Ti6MnGe2", "space_group": "P-62m", "property": "electric field gradients and quadrupole couplings", "method": {"name": "r²SCAN", "program": "dft", "known_error": "In our tests on 74 crystals, none a known magnet or with a U, 83 quadrupole couplings lay typically 10% from the measured ones, but small ones can be far off, and in four salts with nearly degenerate d orbitals Fe's Mössbauer splittings were mostly 1.6 to 3 times too large."}, "notes": ["The gradients are for atoms at rest. Vzz is the tensor's principal value of largest size. A coupling is the size of eQVzz/h, for the isotope's tabulated quadrupole moment Q (Stone, IAEA, INDC(NDS)-0833, 2021). A site's number counts its element's sites in the structure's order.", "The gradients are those of the magnetic state, whose order, uneven filling of the orbitals or slight distortion can give a site a gradient or an asymmetry that the structure's symmetry forbids. Where it makes a site's atoms differ, the largest is given. An NQR line leaves out the hyperfine field of that order, which would split it.", "The remaining notes are on the crystal's structure and ground state.", "r²SCAN can give a metal moments that are too large, or that the real one lacks, and can choose the wrong order."], "caution": "Some of these results are doubtful; see the notes after them.", "values": {"sites": {"Ti1": {"Vzz_1e21_V_per_m2": -1.93, "asymmetry": 0.85, "isotope": "49Ti", "quadrupole_coupling_size_MHz": 11.5, "highest_NQR_line_MHz": 2.28}, "Ti2": {"Vzz_1e21_V_per_m2": 0.73, "asymmetry": 0.71, "isotope": "49Ti", "quadrupole_coupling_size_MHz": 4.37, "highest_NQR_line_MHz": 0.887}, "Mn": {"Vzz_1e21_V_per_m2": 4.03, "asymmetry": 0.0, "Vzz_axis": "along c", "isotope": "55Mn", "quadrupole_coupling_size_MHz": 32.1, "highest_NQR_line_MHz": 9.64}, "Ge": {"Vzz_1e21_V_per_m2": 6.54, "asymmetry": 0.0, "isotope": "73Ge", "quadrupole_coupling_size_MHz": 31.0, "highest_NQR_line_MHz": 5.16}}}, "structure": {"cell": {"a": 7.008, "c": 3.377}, "sites": [["Ti", "3f", 0.405, 0, 0], ["Ti", "3g", 0.7511, 0, 0.5], ["Mn", "1a", 0, 0, 0], ["Ge", "2d", "1/3", "2/3", 0.5]], "relaxed_in": "r²SCAN", "starting_structure": "a guess, made by putting other elements into a known structure and scaling its cell"}, "ground_state": {"method": "r²SCAN", "program": "dft", "energy_above_hull_meV_per_atom": 52, "magnetic_order": "ferromagnetic"}, "notes_on_the_results": {"notes": ["By Löwdin's projections, Mn's d orbitals hold 5.94 electrons, and dxy + dx²−y² − (dxz + dyz)/2 − dz² is −0.11, with z along the axis of Vzz. These counts move charge from anions to cations, so they compare only between sites with like neighbours, and to about 0.03 electron. A positive imbalance makes Vzz more positive, but uneven p orbitals, which aren't counted, often outweigh it.", "At Ti1, Ti2 and Ge, a coarser mesh of k-points may change the gradient by up to a quarter, or by 0.04 × 10²¹ V/m² where it is small.", "Where the asymmetry is near 1, Vzz's sign and axis say little."]}, "run_times": {"this_property": ["r²SCAN single point with electric field gradients, 2 runs (9 atoms, spin-polarised): 66 s (1,539 k-points) and 1.8 min (3,456 k-points) on 16 vCPUs (AMD EPYC).", "r²SCAN single point (9 atoms, 720 k-points, spin-polarised): 2.1 min on 4 vCPUs (AMD EPYC).", "Together these used 55 vCPU-minutes."]}}